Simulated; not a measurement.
{"formula": "Ca2FeZnN", "space_group": "P4/mmm", "property": "altermagnetism and spin splitting", "method": {"name": "r²SCAN", "program": "dft", "known_error": "Its classing of a given order agreed with a second analysis for all 137 antiferromagnets in our tests, so it is as sure as the calculated order and structure."}, "notes": ["The remaining notes are on the crystal's structure and ground state.", "r²SCAN can give a metal moments that are too large, or that the real one lacks, and can choose the wrong order.", "r²SCAN puts the magnetic metals Cr, Fe and Co too low in energy beside many of their compounds, so this crystal's energy above the hull may be too high."], "structure": {"cell": {"a": 5.017, "c": 3.674}, "sites": [["Ca", "2e", 0, 0.5, 0.5], ["Fe", "1a", 0, 0, 0], ["Zn", "1c", 0.5, 0.5, 0], ["N", "1b", 0, 0, 0.5]], "relaxed_in": "r²SCAN", "starting_structure": "a calculated one from the Alexandria database"}, "values": {"is_altermagnet": false, "largest_spin_moment_within_a_sphere_μB": 2.29}, "ground_state": {"method": "r²SCAN", "program": "dft", "energy_above_hull_meV_per_atom": 99, "magnetic_order": "antiferromagnetic"}, "notes_on_the_results": {"notes": ["In the calculated order, spins are opposed in all of the Fe–Fe pairs at 3.67 Å and in all at 5.02 Å. The real crystal's pattern can be another.", "It isn't an altermagnet, since a translation takes one spin's atoms to the other's, which makes the two spins' bands the same at every k-point. None of the orders that were searched is one."]}}